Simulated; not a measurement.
{"material": "amorphous SiO₂/largely crystalline HfO₂ with an oxide layer of 75% Tl and 25% Lu", "family": "dipole layers between amorphous silica and largely crystalline hafnia", "design": {"dopant": "Tl", "codopant": "Lu", "share": 25}, "added_cations_1e14_per_cm2": {"Lu": 1.81, "Tl": 5.44}, "method": "Learned potentials made this structure. NEP89 quenched the two films, and PET-MAD relaxed them, and then, with every mass set to 25 u, melted the middle of the stack at 5000 K, held it at 3200 K for 4.5 ps, cooled it to 1400 K in 9 ps and then to 100 K, and relaxed it. r²SCAN at 500 eV (PAW, Γ point, dipole correction) then relaxed it for up to 12 steps, towards 0.12 eV/Å. Atoms tagged 0 stayed where the potentials put them, and those tagged 2 moved as one body. The undoped stacks' and crystalline oxides' values were calculated beforehand in the DFT code, with the same PAW files. A threshold shift is the vacuum step of a blank, which is the same stack with a layer of HfO₂, less this stack's.", "check_against_measurements": "This method missed its check: for six elements, differences between mean shifts were 0.32 V off, where 0.25 was allowed and predicting no change gives 0.44. That supports a large change's direction, and not its size. The other quantities are unchecked. No measured shift was compared for Lu. No measured shift was compared for Tl.", "limits": "There is no silicon channel, gate metal or fixed charge, and the layer was put at the interface by hand. The potentials have no explicit long-range electrostatics. PET-MAD's energies favour large dipoles more than r²SCAN's do, so it probably exaggerates differences between layers. The slab's free faces can set its gap. The melt's height is fixed by an assumed volume for each oxide, which the added thickness mostly repeats.", "note": "This is one small glass. Its step scatters from glass to glass by 0.6 to 1.2 V, depending on the layer, so only the mean of many is a prediction. A state's shares are as the DFT code divides it among the atoms, and another division would give other shares.", "zero_of_the_shifts": "The blank only adds HfO₂ to HfO₂, which should shift nothing, yet its vacuum step lies 0.26 ± 0.05 V from that of the stack with no layer, for an unknown cause. So the zero of these shifts is unsure by about that much, and those from the blank were mostly more negative than the measured ones.", "threshold_shift_of_all_cells_V": {"mean": -0.872, "standard_error": 0.071, "cells": 125, "mean_from_the_stack_with_no_layer": -0.607}, "r2SCAN": {"vacuum_step_hafnia_less_silica_eV": -0.905, "slab_gap_eV": 3.007, "highest_filled_state_shares": {"Si": 0.01, "O": 0.61, "Hf": 0.03, "Tl": 0.34, "Lu": 0.0}, "lowest_empty_state_shares": {"Si": 0.01, "O": 0.3, "Hf": 0.11, "Tl": 0.59, "Lu": 0.0}, "threshold_shift_V": -0.936, "largest_force_left_eV_per_angstrom": 0.097, "dopants": {"Lu": {"effective_coordination_number": 5.88, "oxygen_bond_angstrom": 2.242, "share_of_its_oxygens_on_Si": 0.62, "share_of_its_oxygens_on_Hf": 0.54}, "Tl": {"effective_coordination_number": 3.42, "oxygen_bond_angstrom": 2.634, "share_of_its_oxygens_on_Si": 0.5, "share_of_its_oxygens_on_Hf": 0.6}}, "Si_O_Si_bridges": 43, "oxygens_on_one_Si": 10, "O_O_bonds": 0}, "structure_from_the_learned_potentials": {"cell_angstrom": [10.5, 10.5, 29.0], "elements": "Si O O O O Si Si O O O Si O Si O O Si Si O Si Si O O O O O O O Si O O Si O O O O O O O Si O Si Si O O Si O Si O O O O Si O O O O Si O O O Si O O Si O O Si O O Si Si Si O O O O Hf O O Hf Hf O O O O O Hf O O O O O Hf O O O Hf O O O O O O Hf O O Hf Hf Hf O O O O O Hf O O Hf Hf Hf O O Hf O O Hf O O O O Hf Hf O O Hf O Hf O Hf Hf O Hf Hf O Tl O Tl O Tl Lu O O O O Tl Lu Tl Tl", "tags": "11111010010010001101010101001101001111001001101010010010000111100101101111211121121112111212112221221111212212122111111222222121212211222212222211111111111111", "positions_angstrom": [[8.534, 2.67, 12.663], [7.204, 9.026, 12.267], [3.617, 7.943, 12.191], [9.922, 9.811, 11.585], [8.566, 4.318, 12.849], [1.683, 9.349, 5.878], [9.155, 6.898, 9.547], [3.358, 4.165, 8.474], [4.925, 0.256, 5.636], [8.36, 8.144, 10.094], [9.61, 0.079, 6.063], [5.833, 0.377, 8.103], [2.773, 1.875, 11.568], [0.012, 7.313, 8.755], [5.95, 8.423, 5.306], [5.747, 9.278, 8.372], [8.498, 1.578, 9.875], [1.976, 3.24, 11.965], [7.364, 8.308, 6.15], [3.808, 0.748, 14.28], [2.105, 6.207, 7.722], [0.463, 5.348, 12.592], [8.967, 1.576, 5.884], [7.424, 2.18, 13.737], [4.511, 8.769, 7.427], [5.85, 8.965, 9.952], [7.072, 8.589, 7.734], [4.584, 9.181, 5.833], [10.103, 1.431, 10.019], [1.621, 0.75, 11.734], [1.116, 0.447, 8.183], [3.827, 1.512, 12.787], [8.209, 4.13, 6.575], [3.106, 8.949, 5.155], [8.634, 6.856, 13.075], [1.379, 8.946, 13.303], [7.718, 0.192, 10.127], [2.432, 1.267, 15.051], [8.014, 2.541, 6.807], [8.266, 6.064, 8.475], [7.754, 8.158, 13.548], [0.682, 6.831, 7.35], [0.907, 7.991, 6.272], [3.811, 9.594, 14.132], [7.329, 9.225, 10.678], [1.533, 2.036, 8.168], [0.412, 0.21, 10.762], [8.243, 2.182, 8.378], [1.502, 5.079, 10.097], [2.145, 10.183, 7.19], [6.48, 2.259, 6.399], [2.807, 8.373, 13.555], [10.131, 0.107, 7.62], [10.202, 5.732, 6.694], [5.258, 10.163, 18.071], [7.892, 6.78, 5.981], [8.597, 5.654, 6.925], [3.987, 2.076, 7.208], [8.492, 9.428, 5.743], [9.298, 5.824, 10.741], [1.699, 4.8, 11.685], [3.728, 6.444, 9.842], [7.993, 2.578, 11.067], [5.31, 1.259, 6.84], [0.48, 10.253, 5.184], [3.364, 2.052, 10.018], [3.064, 2.584, 8.406], [1.292, 10.114, 9.542], [5.588, 6.144, 11.721], [2.675, 5.5, 9.041], [4.077, 6.583, 11.458], [9.355, 5.625, 12.344], [9.915, 1.934, 12.872], [8.837, 8.245, 18.27], [2.053, 9.46, 22.031], [0.609, 3.153, 16.716], [7.426, 1.251, 15.511], [2.749, 7.226, 14.736], [9.052, 9.46, 22.03], [3.373, 9.63, 18.593], [9.418, 9.093, 16.421], [3.804, 9.133, 23.844], [3.562, 0.499, 20.163], [0.87, 9.587, 16.034], [0.421, 0.247, 20.255], [2.049, 1.487, 21.83], [0.532, 4.35, 18.329], [10.285, 7.306, 16.189], [3.904, 8.096, 19.838], [5.552, 4.208, 22.03], [2.361, 3.488, 19.061], [9.053, 4.211, 22.033], [5.581, 6.791, 19.736], [7.485, 0.302, 19.945], [3.802, 1.44, 23.784], [0.302, 6.693, 23.794], [3.804, 0.072, 22.313], [0.368, 5.843, 20.109], [7.303, 6.691, 23.789], [2.054, 4.211, 22.028], [9.757, 0.363, 17.82], [7.383, 9.833, 16.548], [3.894, 5.564, 20.078], [1.708, 7.662, 16.483], [0.305, 3.882, 23.843], [7.166, 8.038, 20.173], [5.552, 7.987, 23.42], [0.302, 0.074, 22.314], [8.842, 6.66, 19.626], [7.301, 3.882, 23.845], [10.44, 2.764, 19.502], [0.302, 9.135, 23.843], [9.05, 1.488, 21.833], [5.952, 7.557, 17.907], [2.239, 6.788, 19.696], [3.46, 8.749, 16.78], [1.647, 8.332, 18.578], [9.322, 1.119, 19.57], [7.013, 9.268, 18.592], [9.052, 7.988, 23.42], [9.054, 6.739, 21.836], [3.804, 6.691, 23.792], [5.552, 2.736, 23.419], [5.55, 1.486, 21.833], [0.302, 1.441, 23.786], [1.931, 1.723, 19.786], [7.301, 9.133, 23.844], [9.515, 0.834, 15.402], [5.55, 6.734, 21.836], [8.826, 9.074, 14.371], [9.053, 2.736, 23.419], [2.052, 7.988, 23.423], [9.253, 5.278, 18.22], [7.222, 5.505, 20.111], [0.303, 5.326, 22.32], [5.554, 9.458, 22.028], [3.804, 5.325, 22.318], [7.303, 1.44, 23.79], [0.809, 1.123, 16.464], [7.303, 5.323, 22.318], [2.051, 6.739, 21.839], [2.053, 2.736, 23.416], [7.304, 0.074, 22.316], [3.802, 3.882, 23.843], [6.324, 4.553, 9.971], [2.101, 0.755, 18.016], [5.656, 2.11, 19.417], [1.929, 5.887, 17.767], [7.972, 4.867, 16.215], [10.416, 10.398, 13.531], [3.072, 5.482, 12.177], [5.238, 0.798, 15.126], [7.377, 2.538, 16.85], [6.5, 7.798, 14.508], [1.995, 4.077, 14.777], [5.331, 9.061, 15.884], [5.543, 5.407, 14.031], [4.075, 4.282, 17.615]]}, "structure_after_r2SCAN": {"cell_angstrom": [10.5, 10.5, 29.0], "elements": "Si O O O O Si Si O O O Si O Si O O Si Si O Si Si O O O O O O O Si O O Si O O O O O O O Si O Si Si O O Si O Si O O O O Si O O O O Si O O O Si O O Si O O Si O O Si Si Si O O O O Hf O O Hf Hf O O O O O Hf O O O O O Hf O O O Hf O O O O O O Hf O O Hf Hf Hf O O O O O Hf O O Hf Hf Hf O O Hf O O Hf O O O O Hf Hf O O Hf O Hf O Hf Hf O Hf Hf O Tl O Tl O Tl Lu O O O O Tl Lu Tl Tl", "tags": "11111010010010001101010101001101001111001001101010010010000111100101101111211121121112111212112221221111212212122111111222222121212211222212222211111111111111", "positions_angstrom": [[8.602, 2.807, 12.584], [7.289, 9.086, 12.263], [3.775, 8.033, 12.137], [10.033, 9.867, 11.643], [8.603, 4.447, 12.815], [1.683, 9.349, 5.878], [9.148, 6.933, 9.537], [3.358, 4.165, 8.474], [4.925, 0.256, 5.636], [8.389, 8.214, 10.053], [9.61, 0.079, 6.063], [5.833, 0.377, 8.103], [2.858, 1.952, 11.548], [0.012, 7.313, 8.755], [5.95, 8.423, 5.306], [5.747, 9.278, 8.372], [8.535, 1.618, 9.874], [2.098, 3.321, 11.986], [7.364, 8.308, 6.15], [3.976, 0.93, 14.218], [2.105, 6.207, 7.722], [0.526, 5.411, 12.612], [8.967, 1.576, 5.884], [7.479, 2.32, 13.632], [4.511, 8.769, 7.427], [5.876, 8.99, 9.958], [7.072, 8.589, 7.734], [4.584, 9.181, 5.833], [10.138, 1.432, 9.987], [1.69, 0.842, 11.71], [1.116, 0.447, 8.183], [3.982, 1.616, 12.691], [8.209, 4.13, 6.575], [3.106, 8.949, 5.155], [8.784, 6.99, 13.106], [1.582, 9.087, 13.358], [7.732, 0.256, 10.164], [2.601, 1.509, 14.944], [8.014, 2.541, 6.807], [8.266, 6.064, 8.475], [7.939, 8.324, 13.557], [0.682, 6.831, 7.35], [0.907, 7.991, 6.272], [4.032, 9.78, 14.036], [7.356, 9.274, 10.673], [1.533, 2.036, 8.168], [0.476, 0.253, 10.762], [8.243, 2.182, 8.378], [1.518, 5.095, 10.11], [2.145, 10.183, 7.19], [6.48, 2.259, 6.399], [3.039, 8.533, 13.521], [10.131, 0.107, 7.62], [10.202, 5.732, 6.694], [5.473, 10.624, 18.034], [7.892, 6.78, 5.981], [8.597, 5.654, 6.925], [3.987, 2.076, 7.208], [8.492, 9.428, 5.743], [9.341, 5.908, 10.753], [1.749, 4.861, 11.699], [3.744, 6.452, 9.823], [8.058, 2.698, 11.0], [5.31, 1.259, 6.84], [0.48, 10.253, 5.184], [3.406, 2.078, 9.991], [3.064, 2.584, 8.406], [1.329, 10.124, 9.544], [5.638, 6.126, 11.655], [2.675, 5.5, 9.041], [4.141, 6.631, 11.427], [9.438, 5.737, 12.349], [9.989, 2.078, 12.76], [9.048, 8.689, 18.228], [2.27, 9.996, 21.948], [0.8, 3.585, 16.6], [7.565, 1.534, 15.458], [3.054, 7.441, 14.76], [9.269, 9.996, 21.946], [3.569, 10.113, 18.516], [9.608, 9.438, 16.373], [4.021, 9.67, 23.761], [3.767, 1.002, 20.072], [1.034, 9.982, 15.981], [0.623, 0.775, 20.174], [2.266, 2.023, 21.746], [0.768, 4.807, 18.198], [10.511, 7.678, 16.158], [4.108, 8.585, 19.756], [5.77, 4.744, 21.947], [2.584, 3.967, 18.932], [9.27, 4.748, 21.95], [5.792, 7.296, 19.662], [7.704, 0.81, 19.878], [4.019, 1.977, 23.701], [0.519, 7.229, 23.711], [4.021, 0.608, 22.23], [0.582, 6.329, 20.029], [7.52, 7.228, 23.706], [2.271, 4.747, 21.945], [9.937, 0.823, 17.773], [7.569, 10.17, 16.472], [4.111, 6.056, 19.999], [1.929, 8.076, 16.415], [0.522, 4.418, 23.76], [7.354, 8.542, 20.101], [5.769, 8.523, 23.337], [0.519, 0.61, 22.231], [9.067, 7.105, 19.536], [7.518, 4.418, 23.762], [10.665, 3.276, 19.404], [0.519, 9.671, 23.76], [9.267, 2.024, 21.75], [6.149, 8.041, 17.82], [2.446, 7.277, 19.622], [3.637, 9.22, 16.709], [1.845, 8.803, 18.506], [9.529, 1.65, 19.496], [7.233, 9.772, 18.547], [9.269, 8.524, 23.337], [9.271, 7.275, 21.752], [4.021, 7.227, 23.709], [5.769, 3.272, 23.336], [5.767, 2.023, 21.75], [0.519, 1.977, 23.703], [2.141, 2.216, 19.698], [7.518, 9.669, 23.761], [9.661, 1.13, 15.326], [5.767, 7.271, 21.753], [8.996, 9.289, 14.329], [9.27, 3.272, 23.336], [2.269, 8.525, 23.34], [9.47, 5.72, 18.144], [7.428, 6.0, 20.032], [0.52, 5.862, 22.237], [5.771, 9.994, 21.944], [4.021, 5.861, 22.235], [7.52, 1.976, 23.707], [0.958, 1.52, 16.397], [7.52, 5.86, 22.235], [2.268, 7.275, 21.756], [2.27, 3.272, 23.332], [7.521, 0.61, 22.233], [4.02, 4.418, 23.76], [6.3, 4.545, 9.872], [2.274, 1.222, 17.931], [5.858, 2.551, 19.291], [2.169, 6.353, 17.696], [8.398, 5.109, 16.041], [10.628, 10.604, 13.528], [3.09, 5.607, 12.184], [5.385, 1.031, 15.076], [7.58, 2.861, 16.765], [6.711, 7.963, 14.546], [2.504, 4.396, 14.79], [5.559, 9.292, 15.876], [5.85, 5.569, 13.996], [4.368, 4.85, 17.628]]}, "run_times": ["melt and quench of 2 cells with the learned potential PET-MAD, 64 runs (158 atoms): 1,978 to 5,809 s each on 4 vCPUs (AMD EPYC, Intel Xeon).", "r²SCAN relaxation, 126 runs (158 atoms): 113 to 1,008 s each on 16 vCPUs (AMD EPYC, Intel Xeon).", "HSE06 single point, 3 runs (158 atoms): 393 to 486 s each on 16 vCPUs (AMD EPYC)."]}